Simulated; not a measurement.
{"formula": "Cs2HgCl4", "space_group": "Pnma", "property": "the elastic constants, and the bulk, shear and Young's moduli", "method": {"name": "small strains, starting from the crystal as relaxed in MS2", "program": "VASP 6.6.1", "run_in": "MS2", "as_run": ["VASP strained the relaxed crystal, in MS2."], "by_quantity": ["elastic constant C₁₁, elastic constant C₁₂, elastic constant C₁₃, elastic constant C₃₃, elastic constant C₄₄, elastic constant C₆₆: MS2; from a calculation that gave no moduli"], "in_general": "The cell is strained slightly along each independent direction, its atoms are relaxed, and the elastic constants are read from the stresses, in the ground state's own method and magnetic order. The moduli are Hill's means for a dense polycrystal at 0 K. They say how a perfect crystal gives at first, and nothing of when it yields or breaks. Our DFT code, VASP or ABINIT gives the forces and stresses, and our own scripts fit the constants to them. Outside our DFT code they also relax the atoms, and they correct VASP's stress for its cutoff."}, "notes": ["VASP strained the relaxed crystal, in MS2."], "caution": "Some of these results are doubtful; see the notes after them.", "structure": {"cell": {"a": 9.924, "b": 7.596, "c": 13.816}, "sites": [["Cs", "4c", 0.0167, 0.25, 0.1785], ["Cs", "4c", 0.385, 0.25, 0.9287], ["Hg", "4c", 0.2876, 0.25, 0.5746], ["Cl", "4c", 0.0346, 0.25, 0.918], ["Cl", "4c", 0.1807, 0.25, 0.4072], ["Cl", "8d", 0.174, 0.5118, 0.6499]], "relaxed_in": "MS2", "starting_structure": "a calculated one from the Materials Project"}, "values": {"bulk_modulus_in_GPa": null, "shear_modulus_in_GPa": null, "Young's_modulus_in_GPa": null}, "notes_on_the_results": {"notes": ["Elastic constants in GPa (atoms relaxed under strains of about 1%, x along a and y in the plane of a and b): C₁₁ = 29.0, C₁₂ = 7.2, C₁₃ = 6.3, C₂₂ = 15.9, C₂₃ = 5.3, C₃₃ = 10.9, C₄₄ = −1.4, C₅₅ = 4.0, C₆₆ = 2.4.", "The crystal is mechanically unstable, and has no moduli: the strain ε₄ lowers its energy. That strain's stiffness is so near zero that a small error could reverse this."], "on_the_method": {"caveats": ["The crystal is mechanically unstable, and has no moduli: the strain ε₄ lowers its energy. That strain's stiffness is so near zero that a small error could reverse this."]}}, "run_times": {"this_calculation": ["The learned potential PET-OMat, finite-difference Hessian to precondition DFT's relaxation, 7 runs (28 atoms): 9 to 15 s each on 4 vCPUs, summing to 96 s.", "VASP, MS2 relaxation in a fixed cell for the elastic constants, 6 runs (28 atoms, 24 k-points): from 20 min (5 steps) to 53 min (8 steps) on 32 vCPUs, summing to 3.3 h.", "VASP, MS2 relaxation in a fixed cell for the elastic constants (28 atoms, 24 k-points, 7 steps): 32 min on 16 vCPUs (AMD EPYC).", "Together these used 115 vCPU-hours."]}}